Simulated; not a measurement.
{"formula": "MgVRhIr", "space_group": "P4mm", "property": "relaxed structure and formation energy", "method": {"name": "r²SCAN", "program": "dft", "known_error": "On magnetic metals in our tests, it missed measured formation enthalpies by 0.08 eV per atom and volumes by 2% on average. Its competing phases and elements may have used any of our builds. Put on one zero, their energies agreed within 0.13 meV per atom in nine of ten, but about one magnetic run in fifty ended in another state."}, "notes": ["A learned potential took the relaxation's first steps, and DFT finished it. No distortion of lower symmetry was looked for, except any that an order of spins or orbitals brings, so the crystal may be unstable against one.", "The values with spin–orbit coupling rest on a further run, with no atom moved and the spins started along c. All the others leave it out.", "The hull is built from a list of measured and predicted phases of these elements, in the same method. Most of those were relaxed by a learned potential and then loosely by DFT, which in a few left the potential's cell as it was.", "In our tests the cohesive energies of 22 transition metals missed by 0.4 eV per atom on average, and a compound carries its elements' errors in proportion.", "The states at the Fermi level are averaged over about 0.1 eV.", "Our list of phases has no other structure of this formula, so none was compared.", "r²SCAN can give a metal moments that are too large, or that the real one lacks, and can choose the wrong order."], "caution": "Some of these results are doubtful; see the notes after them.", "values": {"formation_energy_eV_per_atom": -0.525, "energy_above_hull_meV_per_atom": 35, "cohesive_energy_eV_per_atom": 5.26, "band_gap_eV": 0.0, "states_at_fermi_level_per_eV_per_atom": 0.6, "unenhanced_sommerfeld_coefficient_mJ_per_K2_per_mol_of_atoms": 1.4, "density_g_per_cm3": 10.74, "volume_Å3_per_atom": 14.31, "magnetic_order": "ferromagnetic", "kind_of_order_is_decided_in_this_method": false, "net_moment_μB_per_formula_unit": 0.85, "formation_energy_with_spin_orbit_eV_per_atom": -0.519, "band_gap_with_spin_orbit_eV": 0.0, "states_at_fermi_level_with_spin_orbit_per_eV_per_atom": 0.62, "dimensions_of_bonding": 3, "is_polar": true, "nearest_neighbours_Å": {"V–Ir": 2.58, "V–Rh": 2.59, "Mg–Rh": 2.73}, "neighbours": {"Mg": "4 Rh at 2.73 Å, 4 Ir at 2.76 Å and 4 Mg at 2.92 Å [cuboctahedron]", "V": "4 Ir at 2.58 Å, 4 Rh at 2.59 Å and 4 V at 2.92 Å [distorted cuboctahedron]", "Rh": "4 V at 2.59 Å, 4 Mg at 2.73 Å, 4 Rh at 2.92 Å and 1 Ir at 3.11 Å", "Ir": "4 V at 2.58 Å, 4 Mg at 2.76 Å, 4 Ir at 2.92 Å and 1 Rh at 3.11 Å"}, "shortest_distances_of_other_pairs_Å": {"Mg–V": 3.36}, "lowest_mixture_of_other_formulas": [{"formula": "Mg2VRh3", "space_group": "Cmmm", "share_of_atoms": 0.5, "formation_energy_eV_per_atom": -0.553, "structure_is_by_analogy": true}, {"formula": "VIr", "space_group": "Cmmm", "share_of_atoms": 0.25, "formation_energy_eV_per_atom": -0.605, "structure_is_from": "the Materials Project"}, {"formula": "Mg2VIr3", "space_group": "Cmmm", "share_of_atoms": 0.25, "formation_energy_eV_per_atom": -0.529, "structure_is_by_analogy": true}], "energy_above_that_mixture_meV_per_atom": 35}, "structure": {"cell": {"a": 2.915, "c": 6.735}, "sites": [["Mg", "1a", 0, 0, 0], ["V", "1a", 0, 0, 0.4986], ["Rh", "1b", 0.5, 0.5, 0.2663], ["Ir", "1b", 0.5, 0.5, 0.7283]], "relaxed_in": "r²SCAN", "before_relaxation": {"source": "a calculated one from the Alexandria database", "space_group": "P4mm", "cell": {"a": 2.928, "c": 6.821}, "sites": [["Mg", "1a", 0, 0, 0], ["V", "1a", 0, 0, 0.4993], ["Rh", "1b", 0.5, 0.5, 0.2657], ["Ir", "1b", 0.5, 0.5, 0.7287]]}}, "notes_on_the_results": {"notes": ["The formation energy is relative to hcp Mg, bcc V, fcc Rh and fcc Ir.", "The magnetic order is undecided, since the lowest states are too close to rank with confidence."]}, "run_times": {"relaxation_and_ground_state": ["The learned potential PET-OMat, first guess at the structure, which DFT may not use (4 atoms): 12 s on 4 vCPUs (AMD EPYC).", "r²SCAN single point, 9 runs: from 8 s (4 atoms, 144 k-points, spin-polarised) to 37 s (8 atoms, 400 k-points, spin-polarised, light settings) on 4 vCPUs (AMD EPYC), summing to 2.8 min.", "r²SCAN single point, 5 runs (spin-polarised): from 16 s (16 atoms, 256 k-points, light settings) to 3.5 min (16 atoms, 1,024 k-points) on 16 vCPUs (AMD EPYC), summing to 4.9 min.", "r²SCAN relaxation (4 atoms, 648 k-points, spin-polarised, 8 steps): 30 s on 4 vCPUs (AMD EPYC).", "r²SCAN relaxation, 7 runs (spin-polarised): from 18 s (4 atoms, 3,584 k-points, 6 steps) to 4.8 min (16 atoms, 1,024 k-points, 10 steps) on 16 vCPUs (AMD EPYC), summing to 8.4 min.", "r²SCAN single point, 2 runs (8 atoms, spin-polarised, light settings): 46 s (384 k-points) and 47 s (400 k-points) on 4 vCPUs (AMD EPYC).", "r²SCAN single point with band energies (4 atoms, 4,096 k-points, bands at 325 k-points, spin-polarised): 24 s on 16 vCPUs (AMD EPYC).", "r²SCAN single point with density of states (4 atoms, 2,744 k-points, spin-polarised): 14 s on 16 vCPUs (AMD EPYC).", "r²SCAN+SOC single point with density of states (4 atoms, 2,744 k-points): 30 s on 16 vCPUs (AMD EPYC).", "Together these used 4.2 vCPU-hours."]}}